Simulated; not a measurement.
{"formula": "LaPdIrO6", "space_group": "P-31c", "property": "dielectric response", "method": {"name": "r²SCAN finite displacements for the vibrations and the Born charges, by forces and Berry phases, and HSE06 perturbation theory for the electronic permittivity, at 0 K, in its magnetic order", "program": "dft", "known_error": "In our tests of this method on magnetic insulators in which HSE06 gave a value, most of them with a U, the electronic permittivity was typically 5% from the measured one (12 crystals, whose mean errors reached 10%), and the static one typically 7% (15, many measured at room temperature, whose mean errors reached 21%), but no tested crystal had a moment on a 4d or 5d metal."}, "notes": ["Perturbation theory here doesn't take r²SCAN with spin, so the electronic permittivity is HSE06's, on the same structure.", "The indices and the reflectance, at normal incidence, hold well below the gap and above the vibrations, and the polarisability is by Clausius and Mossotti's relation. A single permittivity is a mean over directions, and the single index and the reflectance follow from the mean electronic permittivity. The principal indices are listed lowest first, and the birefringence is their spread.", "Tensors have x along a and y in the plane of a and b, and a Born tensor is that of the atom at its site's listed position, with a row for each direction of the field.", "The listed frequencies are harmonic, at Γ and transverse, with each degenerate set given once. Stability away from Γ wasn't calculated.", "The remaining notes are on the crystal's structure and ground state.", "The ground state's two gaps alone don't show whether spin–orbit coupling has inverted the bands.", "With spin–orbit coupling a gap in r²SCAN is usually too narrow, unless the bands are inverted, so it needn't be nearer the real one than the gap without.", "The magnetic orders were compared without spin–orbit coupling, which is strong on Ir, and can change which is lowest.", "r²SCAN can choose the wrong magnetic order, or give one to a crystal that really has none."], "caution": "Some of these results are doubtful; see the notes after them.", "values": {"static_permittivity": 17.7, "electronic_permittivity": 6.45, "ionic_permittivity": 11.2, "refractive_index": 2.54, "principal_refractive_indices": [2.143, 2.716, 2.716], "birefringence": 0.573, "reflectance_below_the_gap": 0.189, "electronic_polarisability_Å3_per_formula_unit": 18.8, "static_permittivity_tensor": [[18.8, 0, 0], [0, 18.8, 0], [0, 0, 15.3]], "electronic_permittivity_tensor": [[7.37, 0, 0], [0, 7.37, 0], [0, 0, 4.59]], "born_charges_e": [{"site": "La", "mean": 4.93, "tensor": [[4.23, -0.05, 0], [0.05, 4.23, 0], [0, 0, 6.34]]}, {"site": "Pd", "mean": 3.29, "tensor": [[4.38, 0, 0], [0, 4.38, 0], [0, 0, 1.09]]}, {"site": "Ir", "mean": 4.36, "tensor": [[4.88, 0, 0], [0, 4.88, 0], [0, 0, 3.32]]}, {"site": "O", "mean": -2.1, "tensor": [[-2.71, -0.74, 0.01], [-0.47, -1.79, -1.13], [0.36, -1.14, -1.79]]}], "infrared_active_frequencies_cm-1": [85, 104, 121, 183, 190, 211, 268, 283, 408, 499, 506, 532, 564, 565], "permittivity_that_each_adds": [1.13, 3.52, 1.7, 0.16, 0.24, 0.98, 0.11, 0.03, 0.15, 2.01, 0.03, 0.01, 0.62, 0.5], "other_optical_frequencies_cm-1": [66, 100, 172, 190, 207, 261, 276, 290, 304, 317, 431, 505, 513, 543, 544, 545, 579, 664, 679, 693], "highest_polar_longitudinal_frequency_cm-1": 684}, "structure": {"cell": {"a": 5.227, "c": 10.296}, "sites": [["La", "2b", 0, 0, 0], ["Pd", "2c", "1/3", "2/3", 0.25], ["Ir", "2d", "2/3", "1/3", 0.25], ["O", "12i", 0.006, 0.3711, 0.6451]], "relaxed_in": "r²SCAN", "starting_structure": "a calculated one from the Alexandria database"}, "ground_state": {"method": "r²SCAN", "program": "dft", "energy_above_hull_meV_per_atom": 19, "magnetic_order": "antiferromagnetic"}, "notes_on_the_results": {"notes": ["Of the 11.2 that the ions add to the mean permittivity, 3.52 comes from the vibration at 104 cm⁻¹ (kinetic energy 77% La), 2.01 from that at 499 cm⁻¹ (83% O and 15% Pd) and 1.70 from that at 121 cm⁻¹ (59% La and 30% O). The lowest vibration that adds 0.1 or more is at 85 cm⁻¹ (91% La), and adds 1.13. The polar vibrations' mean frequency, weighted by what each adds and taken over inverse squares, is 131 cm⁻¹.", "The lowest optical vibration's kinetic energy is 47% Ir, 30% Pd and 24% O, and the highest one's 100% O.", "Spin–orbit coupling more than halves the gap in r²SCAN, so these values, which leave it out, may be far off.", "Where the gap without exact exchange is narrow or closed, as it is here, HSE06's electronic permittivity can be far off.", "The structure's symmetry forbids piezoelectricity.", "For comparison, the crystal was relaxed again and calculated wholly in PBEsol, with a U of 2.5 eV on Ir. Its volume there is 1.7% smaller. Its gap on the k-mesh is then 0.51 eV. That gives a mean electronic permittivity of 10.32 and a static one of 22.3, with the lowest vibration at 66 cm⁻¹. That relaxation, and any run in PBEsol with phonons or Berry phases, count in this record's times, but not in its values.", "The remaining notes are on the crystal's structure and ground state.", "Without a U, the gap in r²SCAN of a compound with moments on an open d shell can be several times too narrow."]}, "run_times": {"this_property": ["r²SCAN finite-difference Γ-point phonons with their ground state (18 atoms, 196 k-points, spin-polarised): 12 min on 16 vCPUs (AMD EPYC).", "r²SCAN single point with Berry-phase polarisation, 10 runs (18 atoms, 196 k-points, spin-polarised): 10 to 41 s each on 16 vCPUs (AMD EPYC), summing to 5.5 min.", "HSE06 single point (18 atoms, 48 k-points, spin-polarised): 43 s on 16 vCPUs (AMD EPYC).", "HSE06 DFPT permittivity and Born charges with their ground state (18 atoms, 48 k-points, further k-points of its own for the field's response, spin-polarised): 13 min on 32 vCPUs (Intel Xeon).", "PBEsol+U single point, 10 runs (18 atoms, spin-polarised): from 8 s (32 k-points, light settings) to 29 s (196 k-points) on 4 vCPUs (AMD EPYC), summing to 2.8 min.", "PBEsol+U search for the lowest filling of the orbitals, 2 runs (18 atoms, 12 k-points, spin-polarised, light settings): 8 to 67 s each on 4 vCPUs (AMD EPYC).", "PBEsol+U relaxation (18 atoms, 75 k-points, spin-polarised, 5 steps): 17 s on 16 vCPUs (AMD EPYC).", "PBEsol+U single point with band energies (18 atoms, 196 k-points, bands at 73 k-points, spin-polarised): 25 s on 16 vCPUs (AMD EPYC).", "PBEsol+U single point with band energies, 2 runs (18 atoms, 196 k-points, spin-polarised): 31 s (bands at 6 k-points) and 35 s (bands at 10 k-points) on 4 vCPUs (AMD EPYC).", "PBEsol+U DFPT Γ-point phonons, permittivity and Born charges with their ground state (18 atoms, 196 k-points, further k-points of its own for the field's response, spin-polarised): 3.0 min on 16 vCPUs (AMD EPYC).", "Together these used 13 vCPU-hours."]}}